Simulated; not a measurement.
{"material": "amorphous Ge₅Se₈₅Te₁₀", "nominal_atomic_percent": {"Ge": 5.0, "Se": 85.0, "Te": 10.0}, "how_its_cells_were_made": "A learned potential (a NEP) cooled 6 melts of about 100 atoms (starting temperature 1200 K) at 0.7 K/ps, under 0.3 GPa, and another, PET-MAD, annealed them. VASP, in r²SCAN+rVV10 without spin, then relaxed each glass's atoms and volume at 0 K. The melts were cooled under a load, which was chosen to bring six trial glasses near their measured densities. So fast a quench leaves more disorder than a real glass has, and the composition may really crystallise or unmix.", "cell": "Number 5 of 6. One cell's values scatter about the glass's.", "atoms_in_the_cell": {"Ge": 5, "Se": 85, "Te": 10}, "structure": {"method": "A learned potential's quench, last relaxed in r²SCAN+rVV10 by our DFT code.", "cubic_cell_side_angstrom": 14.605, "positions_angstrom": {"Ge": [[9.54, 5.06, 11.18], [8.87, 9.79, 11.65], [0.7, 0.35, 8.58], [10.03, 6.78, 5.86], [0.16, 11.72, 9.68]], "Se": [[14.44, 11.62, 4.95], [6.47, 11.84, 3.36], [5.15, 5.28, 9.5], [2.43, 0.98, 1.83], [12.54, 12.93, 5.26], [11.47, 5.53, 7.29], [14.15, 4.75, 9.26], [8.15, 4.11, 9.51], [4.06, 6.07, 1.22], [6.75, 7.96, 5.56], [9.64, 14.44, 7.77], [4.94, 10.24, 7.67], [3.03, 5.64, 8.58], [2.86, 13.83, 8.72], [5.72, 14.1, 0.46], [10.21, 7.09, 10.17], [6.28, 12.24, 9.56], [10.89, 1.84, 9.91], [6.41, 14.52, 5.51], [9.66, 10.25, 2.0], [13.23, 7.8, 13.95], [14.57, 8.74, 2.54], [4.15, 7.87, 12.8], [7.18, 10.96, 12.9], [13.86, 14.43, 2.25], [3.07, 12.69, 11.67], [7.53, 12.94, 1.61], [8.2, 5.03, 13.18], [4.78, 4.2, 11.53], [5.89, 9.66, 2.61], [7.54, 0.41, 8.68], [1.23, 3.43, 10.27], [7.91, 8.24, 10.12], [9.99, 11.5, 10.37], [10.58, 9.11, 5.56], [5.47, 3.5, 6.17], [11.23, 3.38, 11.68], [0.64, 7.53, 0.7], [13.48, 13.4, 8.57], [12.21, 11.64, 12.78], [1.58, 13.27, 5.1], [12.84, 11.22, 0.44], [0.86, 1.89, 6.78], [10.1, 8.45, 13.24], [2.33, 8.01, 6.23], [4.41, 1.63, 8.79], [14.06, 6.96, 4.16], [2.99, 9.59, 13.98], [3.9, 11.7, 13.69], [14.58, 8.04, 6.14], [6.99, 10.08, 6.55], [5.2, 1.85, 10.95], [4.72, 1.51, 5.12], [7.16, 12.98, 11.72], [11.98, 13.91, 12.33], [11.3, 9.16, 3.31], [9.85, 2.87, 1.24], [12.89, 5.82, 12.8], [11.87, 13.59, 3.05], [7.98, 6.58, 7.03], [3.05, 6.04, 3.54], [14.44, 2.27, 13.8], [2.44, 7.75, 9.48], [9.95, 14.55, 13.33], [2.13, 2.23, 13.22], [13.49, 9.7, 9.76], [8.32, 0.55, 4.32], [0.72, 12.41, 11.93], [14.57, 1.48, 10.53], [6.33, 3.02, 1.53], [12.67, 4.35, 5.54], [2.15, 7.14, 11.74], [8.68, 4.11, 4.02], [2.05, 11.48, 8.33], [2.84, 10.05, 5.12], [9.99, 4.95, 0.12], [8.75, 8.64, 0.55], [9.83, 6.1, 3.59], [6.68, 1.49, 14.35], [13.89, 6.55, 10.68], [4.2, 3.86, 0.71], [11.2, 1.23, 0.35], [14.36, 4.12, 0.64], [2.44, 3.83, 3.8], [2.71, 0.2, 14.16]], "Te": [[12.95, 1.88, 6.12], [3.19, 13.55, 3.17], [8.37, 1.83, 10.7], [3.33, 9.58, 2.65], [14.6, 3.39, 3.06], [6.17, 4.88, 4.14], [11.29, 10.26, 8.61], [9.57, 1.86, 6.15], [5.44, 9.92, 10.23], [0.37, 12.34, 1.06]]}}, "density": {"method": "The volume that VASP's r²SCAN+rVV10 gave after the learned potential's quench.", "known_error": "It was about 4% under the measured density in 32 chalcogenide glasses and films.", "g_per_cm3": 4.45}, "thermal_conductivity": {"method": "Calculated by the harmonic theory of Allen and Feldman, in r²SCAN+rVV10 without spin, by our plane-wave PAW DFT code. That relaxed the cell's atoms again at its volume, to 0.003 eV/Å, and found its force constants by perturbation theory, at 300 eV and Γ. They were interpolated to 4×4×4 wavevectors, with the long-ranged forces of the Born charges. A mode's diffusivity sums its couplings to the others by the heat flux, and we gave that sum's delta function a Gaussian's standard deviation of 0.33 meV, which is four spacings of the lower half of the modes. The modes have Bose–Einstein statistics, and the structure is frozen at every temperature. Anharmonicity, the long free paths of sound waves, any electrons' heat and a film's interfaces are left out.", "known_error": "It usually reads low, and it failed its check on changes. For about 35 chalcogenide glasses and films at room temperature, it gave a median of about 0.75 of the measured value, and 0.6 to 1.15 for eight in ten. Most bulk selenides read about 0.7, as did Ge₂Sb₂Te₅, the best-measured film, while one laboratory's films and two Te-rich glasses mostly read high. It followed the changes among bulk Ge–Ga–Se glasses, but among like tellurides it did worse than assuming none. Other temperatures are unchecked, and many such glasses soften or crystallise below 600 K.", "at_300_k_w_per_m_k": 0.13, "along_x_y_and_z_at_300_k_w_per_m_k": [0.114, 0.141, 0.134], "by_temperature_w_per_m_k": {"100 K": 0.121, "150 K": 0.126, "200 K": 0.128, "250 K": 0.129, "300 K": 0.13, "400 K": 0.13, "500 K": 0.131, "600 K": 0.131}}, "dielectric_response": {"method": "Perturbation theory in r²SCAN+rVV10 by our DFT code, on one shifted k-point, with the ions' part from the harmonic modes at Γ. One soft mode can dominate that part in a cell.", "known_error": "These weren't checked against measurements, and defect levels in a quenched cell's gap can inflate them. In 99 chalcogenide cells the electronic constant was a median 6% above that of a method in VASP, and the static one 9%.", "electronic_dielectric_constant": 8.37, "static_dielectric_constant": 12.8, "mean_born_charges_e": {"Ge": 2.57, "Se": -0.24, "Te": 0.79}}, "run_times": ["r²SCAN+rVV10 relaxation, perturbation theory with a field and Allen–Feldman sums in our DFT code (100 atoms): 1,484 s on 16 vCPUs (AMD EPYC)."]}